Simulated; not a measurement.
{"material": "amorphous B₅₅Ca₄₅ oxide", "nominal_atomic_percent": {"B": 24.18, "Ca": 19.78, "O": 56.04}, "how_its_cells_were_made": "The learned potential PET-MAD-S 1.6 cooled 6 melts of about 99 atoms (starting temperature 2300 to 3000 K) at 64 to 83 K/ps, with its pressure corrected to DFT's, to 45% of their starting temperature, and then to 300 K in a few ps. VASP, in r²SCAN+rVV10 without spin, then relaxed each glass's atoms and volume at 0 K. Springs kept the hot anions from pairing. So fast a quench leaves more disorder than a real glass has, and the composition may really crystallise or unmix.", "cell": "Number 1 of 6. One cell's values scatter about the glass's.", "atoms_in_the_cell": {"B": 24, "Ca": 20, "O": 56}, "structure": {"method": "A learned potential's quench, last relaxed in r²SCAN+rVV10 by our DFT code.", "cubic_cell_side_angstrom": 10.578, "positions_angstrom": {"B": [[3.7, 5.61, 7.21], [10.1, 8.63, 8.06], [5.11, 6.42, 3.63], [5.33, 4.11, 5.87], [3.95, 6.88, 9.1], [6.56, 9.76, 8.0], [7.91, 4.59, 5.03], [10.47, 10.47, 2.95], [8.71, 8.76, 6.18], [2.19, 3.43, 0.88], [7.43, 4.2, 9.55], [5.35, 3.86, 3.38], [2.42, 0.65, 8.35], [8.47, 5.08, 1.07], [6.16, 9.16, 1.69], [1.75, 9.85, 1.57], [2.9, 0.47, 4.81], [2.49, 6.57, 4.04], [10.51, 1.02, 8.51], [0.93, 8.35, 3.49], [6.55, 1.91, 10.5], [6.93, 10.19, 5.66], [0.83, 4.99, 10.48], [10.04, 3.69, 5.44]], "Ca": [[9.6, 6.0, 7.59], [7.64, 2.51, 7.36], [0.79, 7.61, 10.23], [4.38, 9.66, 10.11], [7.22, 1.24, 3.0], [2.39, 8.7, 6.79], [4.43, 3.44, 9.13], [6.15, 6.98, 6.43], [3.97, 9.13, 3.28], [10.47, 0.87, 5.46], [3.68, 6.1, 1.09], [8.23, 10.23, 10.15], [1.14, 3.51, 8.06], [2.36, 3.11, 4.2], [4.59, 1.05, 6.69], [8.21, 7.55, 3.35], [6.95, 7.16, 10.53], [10.49, 5.32, 2.93], [10.17, 2.08, 1.13], [4.02, 1.6, 1.67]], "O": [[5.72, 2.9, 2.56], [3.46, 3.8, 0.63], [8.58, 6.36, 1.46], [5.92, 7.33, 4.17], [1.91, 7.76, 4.5], [6.55, 0.81, 5.28], [9.61, 9.44, 6.97], [0.13, 3.02, 4.48], [10.44, 7.57, 3.18], [2.21, 1.3, 5.68], [4.92, 6.07, 9.61], [5.25, 8.17, 1.27], [0.49, 9.72, 3.97], [8.1, 9.57, 5.18], [3.1, 7.6, 9.86], [0.6, 7.85, 7.83], [4.51, 5.36, 6.14], [7.91, 4.69, 8.41], [7.05, 0.41, 8.21], [0.47, 10.44, 1.68], [6.78, 2.96, 9.52], [7.49, 8.99, 1.43], [1.97, 5.36, 4.0], [3.84, 6.98, 7.65], [7.38, 4.88, 0.17], [1.32, 5.76, 0.92], [6.23, 9.42, 6.65], [3.59, 9.97, 5.34], [8.37, 7.49, 6.34], [5.44, 5.23, 3.01], [6.34, 8.83, 8.97], [9.41, 8.51, 9.22], [5.65, 10.28, 2.31], [2.78, 1.94, 8.5], [8.54, 5.44, 4.23], [7.56, 1.51, 0.71], [3.07, 0.81, 3.52], [6.65, 4.79, 5.57], [3.38, 10.25, 8.17], [5.3, 1.37, 10.37], [4.78, 3.53, 4.62], [5.38, 3.19, 6.94], [3.76, 6.81, 3.42], [1.18, 3.62, 10.45], [10.05, 1.82, 7.5], [2.72, 10.37, 0.83], [1.88, 8.65, 2.26], [1.09, 0.22, 8.26], [9.96, 1.01, 9.73], [9.3, 4.08, 1.4], [8.6, 3.45, 5.49], [2.96, 4.76, 7.89], [0.18, 5.48, 9.41], [1.79, 2.78, 1.99], [9.48, 0.77, 3.17], [0.01, 4.48, 6.38]]}}, "density": {"method": "The volume that VASP's r²SCAN+rVV10 gave after the learned potential's quench.", "known_error": "It was 4% from the measured density (root mean square) in 45 oxide glasses and dense films.", "g_per_cm3": 2.75}, "thermal_conductivity": {"method": "Calculated by the harmonic theory of Allen and Feldman, in r²SCAN+rVV10 without spin, by our plane-wave PAW DFT code. That relaxed the cell's atoms again at its volume, to 0.003 eV/Å, and found its force constants by perturbation theory, at 500 eV and Γ. They were interpolated to 4×4×4 wavevectors, with the long-ranged forces of the Born charges. A mode's diffusivity sums its couplings to the others by the heat flux, and we gave that sum's delta function a Gaussian's standard deviation of 1.3 meV, which is four spacings of the lower half of the modes. The modes have Bose–Einstein statistics, and the structure is frozen at every temperature. Anharmonicity, the long free paths of sound waves, any electrons' heat and a film's interfaces are left out.", "known_error": "It usually reads low, and it failed its check on films. For about 55 bulk oxide glasses at room temperature, it gave a median 0.8 of the measured value, and 0.65 to 1.1 for eight in ten. About a quarter of those were measured as diffusivities, which we multiplied by our own heat capacities. For 19 oxide and nitride films the median was 0.8 too, but that range was 0.5 to 1.6, and it predicted the changes between one laboratory's films no better than assuming none. In–Zn and In–Ga–Zn oxides read 0.45 to 0.75, and no oxide of Hf or Zr could be checked. Other temperatures are nearly unchecked, and the cold values can be much lower still, as Si₃N₄'s was at 100 K.", "at_300_k_w_per_m_k": 0.743, "along_x_y_and_z_at_300_k_w_per_m_k": [0.735, 0.813, 0.68], "by_temperature_w_per_m_k": {"100 K": 0.463, "150 K": 0.597, "200 K": 0.67, "250 K": 0.714, "300 K": 0.743, "400 K": 0.782, "500 K": 0.807, "600 K": 0.824}}, "dielectric_response": {"method": "Perturbation theory in r²SCAN+rVV10 by our DFT code, on a shifted 2×2×2 mesh, with the ions' part from the harmonic modes at Γ. One soft mode can dominate that part in a cell.", "known_error": "These weren't themselves checked against measurements. In 356 oxide cells both constants were a median 2% above those of a method in VASP, whose static constant erred by about 25% against measured oxides. That one was 1.6 to 1.8 times too high for five of nine films with much La or Zr, and only 0.4 to 0.6 of the four highest measured constants, those of Nb₂O₅, SrTa₂O₆, LaLuO₃ and a bismuth borate.", "electronic_dielectric_constant": 2.76, "static_dielectric_constant": 8.76, "mean_born_charges_e": {"B": 2.09, "Ca": 2.38, "O": -1.75}}, "run_times": ["r²SCAN+rVV10 relaxation, perturbation theory with a field and Allen–Feldman sums in our DFT code (100 atoms): 438 s on 16 vCPUs (AMD EPYC)."]}